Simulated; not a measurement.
{"formula": "VN", "space_group": "I4_1md", "property": "Seebeck coefficient against doping and temperature", "of": {"carriers": "electrons"}, "method": {"name": "Boltzmann equation at a constant relaxation time, on r²SCAN's bands with spin–orbit coupling", "program": "The DFT code and BoltzTraP2 26.3.1", "known_error": "In our tests on six undoped semimetals at 300 K, it had the wrong sign in four, and missed the measured coefficients by 9 to 177 μV/K. In later tests with the DFT code on ScAs and WSi₂, whose bands overlap by over 1 eV, it had the right signs, and missed their small coefficients by up to 7 μV/K. In our tests on 18 doped crystals with gaps under 1 eV in r²SCAN, it missed 76 measured coefficients by 24 μV/K in the median, and nine in ten by under 100."}, "notes": ["BoltzTraP2 interpolated the bands from 420 k-points that symmetry leaves distinct, and misses further points near the edges by about 1 meV.", "The undoped values hang on the gap, and the coefficient above all on the assumption that electrons and holes have the same relaxation time.", "Each mass is that of one parabolic band with as many electrons and the same conductivity or Seebeck coefficient. Those are of the electrons alone, and count the undoped crystal's own among them.", "The values without an axis are for grains of all orientations side by side.", "While one sign of carrier conducts, the coefficient depends on how the relaxation time changes with energy, and not on its length. The second set of values has scattering in proportion to the density of states, which in doped crystals missed measurements by more, nearly always falling short, and sometimes had the wrong sign.", "Doping only moves the Fermi level in the static crystal's bands, which is crude at 10²¹ per cm³. Phonon drag and polarons are left out, and whether the crystal can be so doped or so heated isn't calculated."], "caution": "Some of these results are doubtful; see the notes after them.", "structure": {"cell": {"a": 2.672, "c": 9.495}, "sites": [["V", "4a", 0, 0, 0], ["N", "4a", 0, 0, 0.4177]], "relaxed_in": "r²SCAN", "starting_structure": "a guess, made by putting other elements into a known structure and scaling its cell"}, "values": {"net_doping_per_cm3": [1e+18, 1e+19, 1e+20, 1e+21], "seebeck_coefficient_microvolt_per_K": {"300 K": [75, -122, -242, -100], "600 K": [43, 23, -163, -169], "900 K": [33, 27, -38, -194]}, "seebeck_coefficient_with_scattering_by_density_of_states_microvolt_per_K": {"300 K": [153, 174, -67, -47], "600 K": [106, 110, 122, -47], "900 K": [86, 87, 97, 44]}, "seebeck_coefficient_by_axis_microvolt_per_K": {"a": {"300 K": [101, -86, -248, -102], "600 K": [56, 37, -149, -170], "900 K": [42, 36, -27, -193]}, "c": {"300 K": [-35, -228, -228, -93], "600 K": [-6, -32, -206, -164], "900 K": [3, -4, -77, -198]}}, "conductivity_over_relaxation_time_1e18_per_ohm_m_s": {"300 K": [0.85, 0.79, 3.9, 37], "600 K": [5.1, 5.0, 5.5, 32], "900 K": [12, 12, 11, 28]}, "conductivity_over_relaxation_time_by_axis_1e18_per_ohm_m_s": {"a": {"300 K": [1.0, 0.89, 4.0, 40], "600 K": [6.1, 5.9, 6.2, 35], "900 K": [14, 14, 13, 31]}, "c": {"300 K": [0.49, 0.59, 3.6, 29], "600 K": [3.1, 3.1, 4.1, 25], "900 K": [7.7, 7.7, 7.8, 22]}}, "undoped_seebeck_coefficient_microvolt_per_K": {"300 K": 91, "600 K": 45, "900 K": 34}, "undoped_seebeck_coefficient_with_scattering_by_density_of_states_microvolt_per_K": {"300 K": 148, "600 K": 106, "900 K": 86}, "undoped_seebeck_coefficient_by_axis_microvolt_per_K": {"a": {"300 K": 114, "600 K": 58, "900 K": 42}, "c": {"300 K": -11, "600 K": -3, "900 K": 4}}, "undoped_conductivity_over_relaxation_time_1e18_per_ohm_m_s": {"300 K": 0.89, "600 K": 5.2, "900 K": 12}, "undoped_conductivity_over_relaxation_time_by_axis_1e18_per_ohm_m_s": {"a": {"300 K": 1.1, "600 K": 6.2, "900 K": 14}, "c": {"300 K": 0.5, "600 K": 3.1, "900 K": 7.7}}, "undoped_carriers_of_each_sign_per_cm3": {"300 K": 4.8e+18, "600 K": 3.8e+19, "900 K": 1.2e+20}, "fermi_level_above_the_conduction_band_bottom_eV": {"300 K": [-0.07, -0.05, 0.01, 0.12], "600 K": [-0.11, -0.1, -0.05, 0.09], "900 K": [-0.15, -0.14, -0.11, 0.04]}, "conductivity_mass_in_electron_masses": {"300 K": [0.73, 0.73, 0.73, 0.77], "600 K": [0.82, 0.82, 0.82, 0.89], "900 K": [1.0, 1.0, 1.0, 1.1]}, "seebeck_mass_in_electron_masses": {"300 K": [3.0, 3.0, 3.1, 3.6], "600 K": [3.5, 3.5, 3.5, 3.7], "900 K": [3.8, 3.8, 3.8, 3.8]}, "highest_power_factor_over_relaxation_time_1e10_W_per_m_K2_s": {"300 K": 37, "600 K": 91, "900 K": 110}, "doping_at_that_power_factor_per_cm3": {"300 K": 7e+20, "600 K": 1e+21, "900 K": 1e+21}, "seebeck_coefficient_at_that_power_factor_microvolt_per_K": {"300 K": -118, "600 K": -169, "900 K": -194}, "gap_of_these_bands_eV": 0.07}, "ground_state": {"method": "r²SCAN", "program": "dft", "energy_above_hull_meV_per_atom": 26, "magnetic_order": "none"}, "notes_on_the_results": {"notes": ["The undoped crystal's own electrons and holes change the coefficient by 10 μV/K or more up to 10¹⁹ per cm³ at 300 K, up to 10²⁰ at 600 K and up to 10²¹ at 900 K, and the second set's often at heavier doping and lower temperature too. Those values, of which some even have their sign reversed, hang on the gap, and on giving electrons and holes the same relaxation time. r²SCAN usually makes a gap too narrow. HSE06 gives these bands a gap of 0.34 eV.", "The bands have a gap of 0.07 eV, against a gap of 0.10 eV without spin–orbit coupling. A narrow gap or an overlap can change much with the method, and these results with it.", "Within 0.3 eV of their bottom, the conduction bands have minima at a point near k = (0.24, 0.24, 0) (4 valleys), at a point near k = (0.36, 0, 1) (4 valleys, in one spin–orbit branch, 0.04 eV higher) and at a point near k = (0.36, 0, 1) (4 valleys, in one spin–orbit branch, 0.07 eV higher). Here k is in the reciprocal axes of the conventional cell. Valleys with a barrier of under 15 meV between them count as one. Where the coupling parts the spins, a valley that is named for a point may lie beside it.", "The highest power factor is sought among the dopings of 10¹⁷ to 10²¹ per cm³ that give the coefficient the carriers' own sign, and leave the Fermi level within 0.5 eV of the gap. At 600 and 900 K it is still rising at one of those limits.", "The remaining notes are on the crystal's structure and ground state.", "The crystal lies 26 meV per atom above another structure of this formula, one from the Materials Project in space group P-6m2.", "In r²SCAN, a gap as narrow as this crystal's is often half the real one, or less."]}, "run_times": {"this_property": ["r²SCAN+SOC single point with band energies, 4 runs (4 atoms, 512 k-points): from 7 s (bands at 36 k-points) to 14 s (bands at 182 k-points) on 4 vCPUs (AMD EPYC), summing to 42 s.", "BoltzTraP2, band interpolation and Boltzmann transport (4 atoms, 10 bands, 420 irreducible k-points): 54 s on 4 vCPUs (AMD EPYC).", "BoltzTraP2, band interpolation and search for valleys (4 atoms, 10 bands, 420 irreducible k-points): 51 s on 4 vCPUs (AMD EPYC).", "Together these used 9.8 vCPU-minutes."]}}